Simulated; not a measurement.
{"formula": "AgGaTe2", "space_group": "I-42d", "property": "relaxed structure and ground state", "method": {"name": "LAK", "program": "VASP 6.6.1", "in_general": "The crystal is relaxed with density functional theory in VASP, a plane-wave PAW code, using LAK, a meta-GGA functional, with spin. DFT starts from a learned potential's guess (PET-MAD or PET-OMat) where that lies near the starting structure, and from the starting structure too where the guess goes far. A few collinear magnetic orders are tried wherever a moment survives, and the relaxation keeps the starting symmetry unless such an order lowers it. All this is at 0 K, for perfectly ordered crystals, without zero-point energy, spin–orbit coupling, a Hubbard U or long-range dispersion forces. VASP gives the energies, forces and stresses, and our own optimiser moves the atoms and the cell, with the stress corrected for the finite cutoff.", "caveats": ["Spin–orbit coupling, which is left out, may narrow this gap. In our tests on 257 tellurides, pooled over methods from PBE and r²SCAN to hybrids and G₀W₀, it took 0.2 eV off the gap in the median, and up to 0.6."]}, "values": {"volume_Å3_per_atom": 32.89, "density_g_per_cm3": 5.46, "formation_energy_eV_per_atom": -0.391, "band_gap_eV": 0.77, "least_direct_gap_eV": 0.77, "magnetic_order": "none"}, "structure": {"cell": {"a": 6.537, "c": 12.317}, "sites": [["Ag", "4a", 0, 0, 0], ["Ga", "4b", 0, 0, 0.5], ["Te", "8d", 0.2736, 0.25, 0.125]], "relaxed_in": "LAK", "starting_structure": "a measured one from the Crystallography Open Database", "before_relaxation": {"space_group": "I-42d", "cell": {"a": 6.288, "c": 11.94}, "sites": [["Ag", "4a", 0, 0, 0], ["Ga", "4b", 0, 0, 0.5], ["Te", "8d", 0.26, 0.25, 0.125]]}}, "measured": ["Measured at an unlisted temperature: a = 6.288 Å and c = 11.940 Å (Hahn et al., Zeitschrift für anorganische und allgemeine Chemie, 1953; COD 1509354). The relaxed volume is 11.5% larger. In the measured cell, the relaxed fractional coordinates put every atom within 0.09 Å of its measured place."], "notes_on_the_results": {"notes": ["Relaxed AgGaTe₂: space group I-42d, 8 atoms in the primitive cell, 32.89 Å³ per atom, 5.46 g/cm³", "Neighbours: Ag has 4 Te at 2.87 Å [AgTe₄ tetrahedron, angles 107 to 115°]. Ga has 4 Te at 2.69 Å [GaTe₄ tetrahedron]. Te has 2 Ga at 2.69 Å and 2 Ag at 2.87 Å.", "Formation energy: −0.391 eV per atom, from fcc Ag (space group Fm-3m), α-Ga (space group Cmce) and trigonal Te (space group P3_121).", "Magnetism: no moments survive from a start with parallel spins.", "Band gap (LAK): 0.77 eV, direct, at Γ. Spin–orbit coupling, which is left out, may narrow this gap. In our tests on 257 tellurides, pooled over methods from PBE and r²SCAN to hybrids and G₀W₀, it took 0.2 eV off the gap in the median, and up to 0.6."]}, "run_times": {"this_calculation": ["VASP, LAK single point, 3 runs (8 atoms): from 2.6 min (3×3×3 k-mesh, spin-polarised, light settings) to 5.0 min (128 k-points) on 4 vCPUs (AMD EPYC), summing to 11 min.", "The learned potential PET-OMat, finite-difference Hessian to precondition DFT's relaxation (8 atoms): 7 s on 4 vCPUs (Intel Xeon).", "VASP, LAK relaxation (8 atoms, 36 k-points, 4 steps): 10 min on 4 vCPUs (AMD EPYC).", "VASP, LAK single point with band energies (8 atoms, 75 k-points, bands at 64 k-points): 5.1 min on 16 vCPUs (AMD EPYC).", "Together these used 2.8 vCPU-hours."]}}